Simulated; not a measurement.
{"formula": "ScHf2Ge2", "space_group": "P4/mbm", "property": "Bader charges", "method": {"name": "r²SCAN, with Bader's analysis of the density", "program": "our DFT code", "known_error": "In our tests on over 100 crystals, our DFT code's and VASP's mean charges of an element differed by 0.01 e in the median, and by about 0.3 e at most, in perchlorates, where our DFT code's match a calculation with all the electrons."}, "notes": ["A Bader charge is not an oxidation state: in a salt it's usually smaller, and in an alloy it also counts how the atoms share the space.", "Our own script averages the atoms' charges, and gives any maximum of the density on a bond between two like atoms of a non-metal or metalloid to those atoms.", "Electrons between the atoms, as in an electride, count as an atom's unless the density has a maximum there.", "The values leave out spin–orbit coupling."], "caution": "The crystal's structure or ground state is in some doubt; see the notes after the results.", "structure": {"cell": {"a": 7.131, "c": 3.742}, "sites": [["Sc", "2a", 0, 0, 0], ["Hf", "4h", 0.1661, 0.6661, 0.5], ["Ge", "4g", 0.3668, 0.8668, 0]], "relaxed_in": "r²SCAN", "starting_structure": "a calculated one from the Alexandria database"}, "values": {"mean_charges_e": {"Sc": 1.37, "Hf": 1.1, "Ge": -1.79}, "mean_basin_volumes_Å3": {"Sc": 12.0, "Hf": 17.8, "Ge": 23.8}}, "ground_state": {"method": "r²SCAN", "program": "our DFT code", "energy_above_hull_meV_per_atom": 73, "magnetic_order": "ferromagnetic", "kind_of_order_is_decided_in_this_method": false}, "notes_on_the_results": {"notes": ["The remaining notes are on the crystal's structure and ground state.", "The magnetic order is undecided, since the lowest states are too close to rank with confidence. DFT often gives a metal weak moments that the real one lacks, so this one's may not be real.", "The moments vanish in a run with spin–orbit coupling, so the magnetic order that is given may exist only without it."]}, "run_times": {"this_property": ["Our DFT code, r²SCAN single point with Bader charges (10 atoms, 448 k-points, spin-polarised): 2.0 min on 4 vCPUs (Intel Xeon)."]}}